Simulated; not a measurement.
{"material": "amorphous Si₉₅Y₅ oxynitride with 70% N", "family": "silicate glasses and oxynitrides", "design": {"base": "Si", "second": "Y", "second_percent": 5, "third": null, "third_percent": 0, "fourth": null, "fourth_percent": 0, "nitrogen": 70}, "nominal_atomic_percent": {"N": 41.58, "O": 17.82, "Si": 38.57, "Y": 2.03}, "method": "One cell of this glass, which learned potentials quenched from the melt and DFT then relaxed. One cell's values scatter about the glass's. Springs kept the hot anions from pairing. So fast a quench leaves more disorder than a real glass has, and the composition may really crystallise or unmix. VASP then calculated the cells in r²SCAN+rVV10 at one k-point, without spin. A cell counts as relaxed if no force is over 0.15 eV/Å. A learned potential proposes how the ions follow a strain or a field, and directions in which it slides are pinned. That can leave one cell's modulus a fifth too high. The moduli are Voigt's averages, an upper bound. Neighbours are counted within 1.32 times the cation's usual distance to its three nearest anions, and their means are over the cations. The mean bond length averages each kind of bond's median. The formation energy is from the elements' crystals and molecules, whose runs had their own cutoff and k-meshes, with no correction. The electrons' responses are plain r²SCAN's. The spectrum is of independent electrons on a finer mesh, with the empty bands raised by HSE06's shift. Tauc's line is fitted where α is 30,000 to 200,000 per cm, and no gap is given where it ends well below the cells' lowest transitions. The index is at 633 nm, from ε∞ in a finite field, with that spectrum's dispersion.", "check_against_measurements": {"summary": "Against measurements on dense films and bulk glasses of oxides and oxynitrides, this method's mean error, and its root-mean-square error in a change, were: density 1% low and 5% (45 cases); Young's modulus 18% low and 21% (29 cases); index 1% high and 3% (34 cases); dielectric constant κ 3% low and 37% (76 cases); Tauc gap 13% low and 23% (31 cases, and 1 with no value). Over amorphous materials of all sorts, they were 1% high and 2% for 50 bond lengths, and 1% high and 13% for 53 coordination numbers. No formation energy or thermal conductivity was compared.", "properties": {"density": {"bar": "met", "least_change_taken_as_resolved": "12%"}, "Young's modulus": {"bar": "missed, with an error in a change of 21% (23% among films), against a bar of 11% and 64% for predicting no change", "least_change_taken_as_resolved": "26%"}, "refractive index": {"bar": "missed, with an error in a change of 4.1% among films, against a bar of 3.5% and 19% for predicting no change", "least_change_taken_as_resolved": "7%"}, "dielectric constant κ": {"bar": "missed, with an error in a change of 37% (45% among films), against a bar of 15% and 90% for predicting no change", "least_change_taken_as_resolved": "45%"}, "Tauc gap": {"bar": "missed, with an error in a change of 23%, against a bar of 9% and 39% for predicting no change", "least_change_taken_as_resolved": "26%"}, "mean bond length": {"bar": "missed, with an error in a change of 2.7% among films, against a bar of 2% and 22% for predicting no change", "least_change_taken_as_resolved": "4%"}, "mean coordination number": {"bar": "missed, with an error in a change of 13% (15% among films), against a bar of 10% and 69% for predicting no change", "least_change_taken_as_resolved": "17%"}}}, "atoms_in_the_cell": {"N": 42, "O": 18, "Si": 39, "Y": 2}, "density_g_per_cm3": 3.079, "youngs_modulus_gpa": 180.97, "mean_coordination": 4.171, "mean_bond_length_angstrom": 1.77, "formation_energy_ev_per_atom": -1.603, "static_dielectric_constant": 8.243, "refractive_index": 1.909, "tauc_gap_ev": 4.851, "bulk_modulus_gpa": 115.39, "shear_modulus_gpa": 73.053, "electronic_dielectric_constant": 3.554, "hse06_gap_between_levels_at_gamma_ev": 4.43, "failures": [], "structure_from_the_learned_potential": {"cubic_cell_side_angstrom": 10.51, "positions_angstrom": {"N": [[0.043, 6.131, 4.752], [9.412, 1.808, 10.029], [4.563, 7.777, 10.028], [8.484, 4.082, 0.344], [3.478, 8.909, 2.141], [3.819, 5.254, 5.694], [9.467, 4.381, 8.228], [1.461, 10.357, 1.745], [5.778, 3.064, 1.283], [1.319, 3.508, 9.064], [4.041, 0.63, 8.159], [3.552, 2.567, 10.234], [3.17, 6.903, 7.983], [6.069, 5.55, 0.252], [1.484, 10.418, 4.716], [7.048, 6.129, 5.161], [4.854, 7.541, 4.354], [6.875, 3.193, 8.997], [6.497, 8.503, 6.491], [8.42, 6.83, 1.631], [5.863, 1.324, 6.429], [6.56, 9.884, 4.457], [8.566, 6.789, 7.037], [0.63, 6.201, 7.79], [8.969, 4.471, 5.184], [9.323, 6.695, 9.852], [1.631, 0.754, 9.533], [1.218, 4.03, 6.237], [9.729, 10.173, 8.485], [4.14, 10.438, 0.287], [8.408, 2.303, 2.435], [1.823, 7.783, 0.077], [2.971, 2.086, 5.812], [3.998, 9.899, 5.775], [2.203, 7.631, 5.464], [0.533, 2.742, 1.163], [0.51, 1.123, 6.978], [0.795, 8.282, 2.929], [1.61, 9.121, 7.346], [3.702, 4.062, 7.803], [5.771, 6.212, 7.923], [0.063, 2.328, 4.591]], "O": [[8.74, 10.188, 6.073], [0.344, 5.302, 1.285], [1.071, 4.192, 3.48], [7.211, 0.247, 9.313], [6.579, 3.745, 6.315], [8.376, 1.994, 7.491], [3.143, 5.351, 10.065], [7.077, 7.914, 9.626], [8.673, 7.983, 4.663], [6.097, 8.519, 1.579], [6.74, 4.213, 3.526], [2.528, 6.291, 3.435], [2.95, 4.007, 1.793], [5.831, 1.811, 3.608], [3.582, 1.565, 2.305], [8.853, 9.406, 0.402], [9.678, 0.111, 3.327], [8.001, 1.694, 4.847]], "Si": [[2.345, 9.357, 5.748], [3.007, 6.992, 9.76], [6.876, 6.823, 6.742], [4.212, 5.669, 7.368], [2.928, 3.784, 6.248], [9.358, 5.708, 0.746], [9.494, 6.171, 8.278], [5.285, 8.915, 5.166], [1.312, 4.112, 1.928], [3.388, 0.937, 9.627], [2.974, 3.906, 9.33], [6.745, 2.531, 7.365], [4.674, 8.833, 0.918], [3.156, 0.086, 1.765], [4.143, 0.979, 6.54], [7.784, 9.094, 5.406], [8.951, 6.37, 5.307], [1.27, 1.495, 5.467], [6.526, 1.017, 4.83], [9.384, 0.68, 7.129], [0.78, 2.161, 10.043], [0.91, 10.422, 8.205], [0.671, 9.979, 3.232], [6.596, 4.013, 0.04], [9.316, 2.714, 1.08], [8.357, 7.842, 0.23], [1.834, 8.566, 1.524], [9.274, 1.613, 3.813], [6.72, 2.799, 2.677], [0.613, 4.427, 7.779], [7.327, 4.466, 5.07], [8.728, 0.055, 9.767], [4.011, 2.827, 1.348], [3.533, 6.613, 4.685], [1.178, 7.065, 4.022], [0.122, 4.234, 4.827], [1.734, 7.376, 7.231], [8.608, 3.206, 9.077], [5.896, 6.729, 9.629]], "Y": [[6.484, 6.722, 2.745], [5.65, 9.585, 8.501]]}}, "structure_relaxed_by_dft": {"cubic_cell_side_angstrom": 10.505, "positions_angstrom": {"N": [[0.046, 6.128, 4.764], [9.403, 1.816, 10.029], [4.56, 7.767, 10.03], [8.483, 4.087, 0.342], [3.475, 8.899, 2.127], [3.809, 5.252, 5.688], [9.465, 4.39, 8.231], [1.458, 10.35, 1.736], [5.78, 3.045, 1.279], [1.321, 3.503, 9.064], [4.034, 0.627, 8.149], [3.551, 2.564, 10.234], [3.179, 6.907, 7.975], [6.074, 5.549, 0.271], [1.48, 10.41, 4.703], [7.018, 6.12, 5.184], [4.84, 7.553, 4.341], [6.872, 3.191, 8.995], [6.489, 8.502, 6.494], [8.433, 6.834, 1.641], [5.868, 1.302, 6.434], [6.558, 9.879, 4.449], [8.567, 6.797, 7.037], [0.635, 6.2, 7.78], [8.957, 4.488, 5.137], [9.319, 6.699, 9.855], [1.635, 0.753, 9.529], [1.212, 4.014, 6.244], [9.726, 10.173, 8.484], [4.153, 10.438, 0.281], [8.403, 2.312, 2.435], [1.811, 7.783, 0.064], [2.974, 2.085, 5.799], [3.989, 9.896, 5.765], [2.206, 7.625, 5.459], [0.536, 2.741, 1.168], [0.516, 1.115, 6.967], [0.791, 8.274, 2.928], [1.606, 9.117, 7.331], [3.69, 4.061, 7.8], [5.773, 6.198, 7.936], [0.06, 2.333, 4.58]], "O": [[8.74, 10.176, 6.072], [0.347, 5.293, 1.291], [1.082, 4.193, 3.489], [7.205, 0.256, 9.299], [6.575, 3.727, 6.307], [8.378, 1.993, 7.485], [3.147, 5.352, 10.059], [7.077, 7.915, 9.627], [8.648, 7.967, 4.65], [6.109, 8.515, 1.568], [6.725, 4.22, 3.517], [2.527, 6.293, 3.419], [2.961, 4.003, 1.802], [5.826, 1.821, 3.621], [3.586, 1.553, 2.308], [8.844, 9.42, 0.408], [9.666, 0.104, 3.326], [8.004, 1.691, 4.85]], "Si": [[2.339, 9.353, 5.733], [3.004, 6.991, 9.755], [6.873, 6.822, 6.755], [4.212, 5.662, 7.365], [2.924, 3.78, 6.245], [9.361, 5.711, 0.751], [9.498, 6.183, 8.279], [5.281, 8.914, 5.167], [1.321, 4.106, 1.936], [3.389, 0.938, 9.621], [2.971, 3.902, 9.333], [6.739, 2.519, 7.366], [4.677, 8.83, 0.915], [3.152, 0.079, 1.757], [4.14, 0.977, 6.531], [7.777, 9.091, 5.403], [8.943, 6.363, 5.305], [1.268, 1.499, 5.456], [6.529, 1.014, 4.831], [9.387, 0.68, 7.125], [0.788, 2.16, 10.043], [0.912, 10.416, 8.204], [0.665, 9.973, 3.221], [6.59, 4.007, 0.044], [9.319, 2.722, 1.083], [8.356, 7.85, 0.243], [1.828, 8.555, 1.521], [9.267, 1.608, 3.807], [6.714, 2.799, 2.677], [0.614, 4.428, 7.784], [7.311, 4.468, 5.066], [8.724, 0.065, 9.761], [4.018, 2.817, 1.35], [3.533, 6.611, 4.673], [1.171, 7.055, 4.016], [0.125, 4.23, 4.831], [1.739, 7.376, 7.231], [8.608, 3.217, 9.081], [5.895, 6.723, 9.638]], "Y": [[6.497, 6.725, 2.75], [5.65, 9.578, 8.511]]}}, "run_times": ["melt and quench on the learned potential PET-MAD-S 1.6 (with VASP's single points, to correct its pressure), 6 runs (101 atoms): 5,508 to 5,727 s each on 4 vCPUs (AMD EPYC).", "r²SCAN+rVV10 relaxation in VASP, 6 runs (101 atoms): 173 to 13,468 s each on 16 vCPUs (AMD EPYC, Intel Xeon).", "r²SCAN response to a field in VASP, 4 runs (101 atoms): 782 to 1,420 s each on 16 vCPUs (AMD EPYC).", "r²SCAN+rVV10 force constants in VASP, 4 runs (101 atoms): 385 to 915 s each on 16 vCPUs (AMD EPYC, Intel Xeon).", "r²SCAN+rVV10 elastic constants in VASP, 5 runs (101 atoms): 467 to 967 s each on 16 vCPUs (AMD EPYC, Intel Xeon).", "HSE06 levels in VASP, 4 runs (101 atoms): 80 to 133 s each on 16 vCPUs (AMD EPYC).", "r²SCAN optical spectrum in VASP, 4 runs (101 atoms): 314 to 758 s each on 16 vCPUs (AMD EPYC, Intel Xeon)."]}